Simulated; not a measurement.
{"formula": "Y4SbAsS2", "space_group": "P2/m", "property": "Bader charges", "method": {"name": "r²SCAN, with Bader's analysis of the density", "program": "our DFT code", "known_error": "In our tests on over 100 crystals, our DFT code's and VASP's mean charges of an element differed by 0.01 e in the median, and by about 0.3 e at most, in perchlorates, where our DFT code's match a calculation with all the electrons."}, "notes": ["Sites are numbered by element in the order of the structure's list, and are given only where an element's atoms differ by 0.05 e or more.", "A Bader charge is not an oxidation state: in a salt it's usually smaller, and in an alloy it also counts how the atoms share the space.", "Our own script averages the atoms' charges, and gives any maximum of the density on a bond between two like atoms of a non-metal or metalloid to those atoms.", "Electrons between the atoms, as in an electride, count as an atom's unless the density has a maximum there.", "The values leave out spin–orbit coupling."], "structure": {"cell": {"a": 7.047, "b": 4.09, "c": 7.121, "beta": 109.55}, "sites": [["Y", "2m", 0.256, 0, 0.7412], ["Y", "2n", 0.2657, 0.5, 0.2667], ["Sb", "1a", 0, 0, 0], ["As", "1f", 0, 0.5, 0.5], ["S", "1e", 0.5, 0.5, 0], ["S", "1g", 0.5, 0, 0.5]], "relaxed_in": "r²SCAN", "starting_structure": "a calculated one from the Alexandria database"}, "values": {"mean_charges_e": {"Y": 1.76, "Sb": -1.79, "As": -1.95, "S": -1.65}, "charges_of_unlike_sites_e": {"S1": -1.6, "S2": -1.7}, "mean_basin_volumes_Å3": {"Y": 15.9, "Sb": 38.3, "As": 33.4, "S": 29.1}}, "ground_state": {"method": "r²SCAN", "program": "our DFT code", "energy_above_hull_meV_per_atom": 43, "magnetic_order": "none"}, "run_times": {"this_property": ["Our DFT code, r²SCAN single point with Bader charges (8 atoms, 432 k-points): 10 s on 16 vCPUs (AMD EPYC)."]}}